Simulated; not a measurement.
{"property": "core-level binding energies and their shifts (XPS)", "surface": "bare Mo(110)", "species": "S (sulfur atom), adsorbed whole. It is bonded to 4 Mo of the surface.", "structure_from": "r²SCAN+rVV10 in our DFT code relaxed it, after a search with a learned potential. It's the lowest structure found in which the adsorbate stays whole, and its reactions, which may lead lower, weren't searched for. In that functional it lies at -6.49 eV from the clean slab and the free adsorbate.", "series": ["Core levels after adsorption of single atoms on bare Mo(110), changing the element", "Core levels after adsorption of S on the close-packed faces of bare metals, changing the metal", "Core levels after adsorption of S on the metals, nitrides and oxides that meet in selective deposition, changing the surface"], "slab": "The slab was cut from the bulk crystal, with 4 atomic layers. The lowest 2 are held at the bulk's places. Here its cell has 64 Mo and S in all, on 1.12 nm², which makes 0.89 of the added species per nm².", "definition": "A binding energy is the energy that takes one electron out of that atom's core shell, with the other electrons relaxed and the nuclei held, as in the main line of an X-ray photoelectron spectrum (XPS). It counts from the Fermi level. For a shift from a gas, the clean face's work function is added. A shift is this line less the other, so that a positive one is a higher binding energy. Its initial-state part is the change in the depth of the shell's Kohn–Sham level without a hole, and its final-state part is the rest, which is negative where the hole is better screened. Satellites, multiplets and vibrations are left out.", "method": "Plane-wave PAW DFT in VASP 6.6.1, in r²SCAN, RPBE and PBEsol, all on that one structure, with a cutoff of 450 eV, real-space projectors, Gaussian smearing of 0.15 eV, a Γ-centred 3×3 mesh, and the Coulomb kernel cut off across the vacuum. The PAW files are Mo_sv and S_GW. Each energy is the difference of two self-consistent total energies, with and without the hole (ΔSCF). The hole is spherical and has no spin, and the rest of the core is frozen. The runs have no spin. The electron goes to the Fermi level. Our own classical correction, for a charge and its mirror image with the calculated dipole, takes out the repulsion of the hole's periodic images. Charges are Bader's, from critic2, and count the hole's own. They're only a rough guide to a shift, since a hole makes its atom's basin swell, and the border between two atoms of one element moves easily. So a species' gain of Bader electrons overstates what the hole draws from the slab, most of all where its atom is bonded to the surface. A bond here is a distance within about 0.4 Å of the sum of two covalent radii.", "scale": "The calculation gives only differences, so each functional is made to match one measured line of each element, which no shift depends on: S 2p3/2 at 170.2 eV in H2S gas (as given by Jolly, 1980); Mo 3d5/2 at 227.9 eV from the Fermi level in molybdenum (as given by the X-Ray Data Booklet).", "known_errors": "Our lab check was on faces of metals, clean and with atoms or small molecules. r²SCAN missed 19 measured shifts of the substrate's own top atoms by 0.07 eV on average, or 20% of their mean size (RPBE by 0.06 eV and PBEsol by 0.06 eV), and by 0.1 at most, and had the right sign in 15 of the 15 of 0.2 eV or more. It missed 34 binding energies by 0.20 eV on average, or 0.05% (RPBE by 0.26 eV and PBEsol by 0.27 eV), and by 0.7 at most. In a change of those from one species or surface to another it missed by 0.29 eV, or 23% of the changes' mean size. That met our own marks. On the molecules by which we chose the PAW files, r²SCAN's shifts differed on average from those of all-electron PySCF, whose whole core relaxes, by 0.29 eV for S (6%; 6 molecules; 0.05 eV in the final-state part alone) and 0.17 eV for Mo (3%; 4 molecules; 0.04 eV in the final-state part alone). In tests on Al, Cu or Ru, a line moved by 0.02 eV on average and 0.07 at most with the holes twice as far apart, at the same coverage (6 holes, in PBEsol); by 0.01 eV on average and 0.02 at most with a finer k-mesh (6 holes, in PBEsol); by 0.04 eV on average and 0.14 at most with a cutoff of 600 eV and exact projectors (6 holes, in r²SCAN). At the top of a tall species the holes' distance moved one by 0.11 eV. No thicker slab of a metal was tested. No shift of a surface species from a free molecule was checked against measurements, and such a one also has the error of the face's vacuum level. The lines are for this coverage, and include the field of the species in the other cells. In three PBEsol tests outside metals, a quarter of the coverage moved a line by 0.14 to 0.37 eV, or 14 to 27% of the species' change to the vacuum level. A line also depends on its structure: bonds 0.02 Å shorter moved one molecule's Hf 4f by 0.22 eV.", "substrate": {"about": "Its own lines are of a hole in a supercell of 64 atoms of the bulk crystal, at the slab's calculated lattice. The scales' crystals have lattices of their own, so even a pure metal's line can differ a little from the one that sets its scale.", "binding_energy_eV": {"Mo 3d5/2": {"r²SCAN": 227.9, "RPBE": 227.9, "PBEsol": 227.9}}, "clean_face's_work_function_eV": {"r²SCAN": 4.63, "RPBE": 4.45, "PBEsol": 4.74}, "work_function_with_the_species_in_r²SCAN_eV": 4.68}, "lines": [{"line": "S 2p3/2", "atom": "S1", "which_is": "S, bonded to 4 Mo of the surface", "atoms_like_it_with_itself": 1, "bond_lengths_ang": {"surface Mo": [2.39, 2.39, 2.74, 2.75]}, "height_over_the_clean_face's_outermost_heavy_atom_ang": 1.7, "binding_energy_eV": {"r²SCAN": 161.61, "RPBE": 161.71, "PBEsol": 161.8}, "shifts": [{"from": "free H2S's S bonded to 2 H", "eV": {"r²SCAN": -3.96, "RPBE": -4.05, "PBEsol": -3.66}, "initial-state_part_in_r²SCAN_eV": 0.5, "final-state_part_in_r²SCAN_eV": -4.46}], "in_r²SCAN": {"bader_charge_without_and_with_the_hole_e": [-0.89, -0.67], "species'_gain_of_bader_electrons_with_the_hole": 0.78, "correction_for_the_hole's_images_already_included_eV": 0.0}}, {"line": "Mo 3d5/2", "atom": "Mo2", "which_is": "surface Mo bonded to 10 Mo, and to S of the species", "atoms_like_it_with_itself": 4, "bond_lengths_ang": {"Mo": "2.65 to 3.34", "species S": [2.39]}, "height_over_the_clean_face's_outermost_heavy_atom_ang": 0.0, "binding_energy_eV": {"r²SCAN": 227.82, "RPBE": 227.79, "PBEsol": 227.78}, "shifts": [{"from": "the substrate's own line", "eV": {"r²SCAN": -0.08, "RPBE": -0.11, "PBEsol": -0.11}, "initial-state_part_in_r²SCAN_eV": 0.03, "final-state_part_in_r²SCAN_eV": -0.11}], "in_r²SCAN": {"bader_charge_without_and_with_the_hole_e": [0.17, -0.28], "range_of_the_like_atoms'_initial-state_shifts_from_this_one_eV": [0.0, 0.05], "correction_for_the_hole's_images_already_included_eV": 0.0}}], "agreement_of_the_functionals": {"shifts_whose_sign_they_agree_on": 1, "shifts_whose_sign_they_disagree_on": 0, "other_shifts_within_0.1_eV_of_zero_in_one_or_more": 1, "their_mean_span": "0.21 eV, or 10% of the shifts' mean size"}, "clean_face's_top_atoms'_binding_energies_in_r²SCAN_eV": ["Mo bonded to 10 Mo, 0.0 Å deep: 227.71", "Mo bonded to 14 Mo, 2.1 Å deep: 228.03"], "structure": {"about": "In Å, with z along the outward normal. The atoms with lines are numbered, and the rest of the species and the slab's nearest atoms follow.", "cell_ang": [[10.891, 0.0, 0.0], [-3.63, 10.268, 0.0], [0.0, 0.0, 19.0]], "atoms": ["S1 0.00 0.00 0.00", "Mo2 -0.97 -1.36 -1.70", "Mo 0.96 1.37 -1.70", "Mo -1.84 -2.59 -3.88", "Mo 0.00 -3.86 -1.72", "Mo -3.65 -1.29 -1.72", "Mo 0.00 0.00 -3.85", "Mo 1.80 -1.27 -1.63", "Mo -1.80 1.27 -1.63", "Mo -2.73 -3.85 -1.72", "Mo -2.71 0.00 -3.83", "Mo 0.90 -2.56 -3.83"]}, "run_times": ["the ground state of a slab in VASP, in PBEsol and then RPBE and then r²SCAN (65 atoms): 2,184 s on 16 vCPUs (AMD EPYC).", "a core hole of a slab in VASP, in PBEsol and then RPBE and then r²SCAN, 2 runs (65 atoms): 1,588 to 2,537 s each on 16 vCPUs (AMD EPYC)."]}